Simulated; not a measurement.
{"formula": "PtSi64", "space_group": "P-43m", "property": "orbital make-up of the electronic states", "method": {"name": "r²SCAN, with Löwdin's projections of the states", "program": "our DFT code", "known_error": "In our tests on 61 crystals, our DFT code and VASP agreed within 0.05 eV on a centre and 1 point on a share nine times in ten, but another choice of orbitals often changes a share by 10 to 60% of itself, and typically moves a centre by 0.1 eV, or by 0.3 for an early metal's d and 0.7 for a metal's p."}, "notes": ["Our DFT code projects the states on free atoms' orbitals, made orthogonal by Löwdin's method, and our own script averages over energy, so counts and shares are approximate.", "A shell's centre is the mean energy of the middle 80% of its filled states, over all its element's atoms, and its marks are the means around their 10% and 90% points. Its count includes its share of the bonds, so a formally empty shell has one too.", "Energies are from the valence-band top, and states are counted down to −12 eV, or −17 for Si 3p. A shell may have gaps between its marks, so its centre is a mean and needn't be a level. Weight in a distant band can pull a mark far out, and the centre too.", "The shares of the highest filled and the lowest empty state are means over any states that are degenerate with them. Those within 0.3 eV can differ, since a flatter band nearby can outweigh that state.", "These states are calculated without spin–orbit coupling, which would split Pt 5d.", "The remaining notes are on the crystal's structure and ground state.", "In an intermetallic compound, boride, carbide or silicide of a transition metal, the gap in r²SCAN can be too wide as well as too narrow."], "caution": "Some of these results are doubtful; see the notes after them.", "structure": {"cell": {"a": 10.911}, "sites": [["Pt", "1a", 0, 0, 0], ["Si", "4e", 0.1305, 0.1305, 0.1305], ["Si", "4e", 0.2537, 0.2537, 0.2537], ["Si", "4e", 0.625, 0.625, 0.625], ["Si", "4e", 0.7499, 0.7499, 0.7499], ["Si", "6f", 0.2517, 0, 0], ["Si", "6g", 0.2501, 0.5, 0.5], ["Si", "12h", 0.2498, 0.5, 0], ["Si", "12i", 0.1254, 0.1254, 0.625], ["Si", "12i", 0.3758, 0.3758, 0.1245]], "relaxed_in": "r²SCAN", "starting_structure": "a calculated one from the Open Quantum Materials Database"}, "values": {"filled_shells": {"Pt 5d": {"electrons_per_atom": 9.2, "centre_eV": -4.03, "lower_mark_eV": -7.3, "upper_mark_eV": -0.8}, "Si 3p": {"electrons_per_atom": 2.8, "centre_eV": -3.82, "lower_mark_eV": -8.7, "upper_mark_eV": -1.3}}, "shares_within_0.3_eV_of_the_valence_band_top_percent": {"Si 3p": 82, "Pt 5d": 12, "the rest": 6}, "shares_within_0.3_eV_of_the_conduction_band_bottom_percent": {"Si 3p": 46, "the rest": 54}, "shares_of_the_highest_filled_state_percent": {"Si 3p": 84, "Pt 5d": 12, "the rest": 4}, "shares_of_the_lowest_empty_state_percent": {"Si 3p": 40, "the rest": 60}}, "ground_state": {"method": "r²SCAN", "program": "our DFT code", "energy_above_hull_meV_per_atom": 43, "magnetic_order": "none"}, "notes_on_the_results": {"notes": ["The rest of the states lies in shells that aren't named, such as most elements' outer s, or in no orbital, as between the atoms. At the conduction-band bottom it is so large that the named shells are a poor description. Most metals' empty p shells aren't projected on, so their neighbours' counts and shares take in part of that weight.", "The remaining notes are on the crystal's structure and ground state.", "The ground state's band edges weren't searched for again with spin–orbit coupling, so its gap with that may be too wide."]}, "run_times": {"this_property": ["Our DFT code, r²SCAN single point with density of states (65 atoms, 3×3×3 k-mesh, 5×5×5 k-mesh for the density of states): 1.9 min on 16 vCPUs (AMD EPYC)."]}}